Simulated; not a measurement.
{"defect": "interstitial O", "place": "4.0 Å into the amorphous InGaZnO₄ from interface 2, amorphous InGaZnO₄ over amorphous SiO₂", "stack": "amorphous SiO₂ on amorphous InGaZnO₄ (model 2)", "series": ["interstitial O in a stack of amorphous SiO₂ on amorphous InGaZnO₄ (model 2), by its depth at interface 2, amorphous InGaZnO₄ over amorphous SiO₂"], "model": "The clean cell has 245 atoms and is 11.0 × 11.0 Å in the plane. It repeats 14 Å of amorphous InGaZnO₄ and 13 Å of amorphous SiO₂, with no vacuum. The periodic stack has 14 Å of amorphous InGaZnO₄ and 13 Å of amorphous SiO₂, with two abrupt interfaces and no hydrogen. Both glasses were melted and quenched together, with walls to keep their cations from mixing, on the learned potential NEP89, and then annealed on the learned potential PET-MAD, while a restraint kept the layers from polarising along the normal. This one was chosen from 8 that r²SCAN relaxed, by their energies, gaps, built-in fields and odd coordinations. r²SCAN aged it by keeping whichever of 280 local disturbances lowered it, and relaxed its atoms and its period at a fixed area. It is one model of many possible local structures.", "method": "Plane-wave PAW DFT in our DFT code, with waves that fade out about a cutoff of 510 eV and end at 561, the one k-point (¼, ¼, ¼) and 0.01 eV of Gaussian smearing. The meta-GGA r²SCAN and the screened hybrid HSE06 each relaxed all the atoms, at a fixed lattice. The learned potential PET-MAD, which knows no charge, relaxed 78 starts near this site and proposed 32 forms. Rough neutral single points, and then the relaxed states' orbitals, suggested which charges could be stable with the Fermi level between about -0.7 and 4.2 eV on HSE06's scale below. No charge past ±4 was tried, nor past ±2 in a cell that differs from the clean one only by an O atom or an added H. r²SCAN relaxed the likeliest forms, and some that were built by rule, with the charge +2, +1, 0, −1 or −2. In each charge that it held, it also relaxed any new form among the lowest two that another learned potential found from those forms and 32 or more distortions. That search had two rounds, whose starts and forms are counted together, repeats included. The second had more and other distortions, and handed up to twice as many forms to r²SCAN. In the end, in the model of the images, one Gaussian and its dipole were replaced, unless that gave a lower energy, by three Gaussian charges of either sign, at the defect's centre and 4 Å above and below it, which add up to its own and are fitted to the far atoms' potential. The forms were then ranked again. HSE06 relaxed the lowest of them and further starts, with the charge +1, 0, −1 or −2. Each charge's lowest state was then solved again, in every functional, with a free spin and a search for lower electronic states. A charge counts only if it stays at the defect. Its periodic images are removed by this study's own solution of Komsa and Pasquarello's model, with a Gaussian charge and a fitted dipole between layers of calculated permittivity, lined up at the far atoms. As a check, HSE06 relaxed each state again in a cell of twice the area, without that search. A layer's band edges are calculated apart, in the same functional on a k-mesh, and lined up by the potential at its inner atoms. They are the bulk material's, and lack a thin layer's confinement, though a monolayer's are those of the lone sheet. A crystal's have r²SCAN's shift from spin–orbit coupling, which nothing else has, and a glass's lie in the tails of its bands. No energy has vibrations or temperature.", "known_errors": "Against 10 measured levels of dangling bonds at Si and SiC under SiO₂, HSE06 was 0.58 eV off on average (28% of the gap). That failed our check, as it did no better between like cases than predicting no change. On Si its +1/0 levels were on average 0.31 eV too low (28%), and its 0/−1 levels 0.13 eV too high (12%). On SiC those of a C adatom over a second-layer C, which may not be the measured centre, were 2.01 eV too high (62%). Against 46 measured levels of main-group defects in bulk crystals, placed in the middle of such stacks' channels, HSE06 gave a value for 43, and was 0.13 eV off on average (7% of the gap). That missed our marks, but beat predicting no change between like cases. Against 24 measured levels of transition metals placed likewise, HSE06 was 0.18 eV off on average (13% of the gap). That passed our check. Against 9 measured levels in insulators, which are less surely assigned, HSE06 gave a value for 7, and was 0.54 eV off on average (8% of the insulator's calculated gap), mostly too low. That missed our marks, but beat predicting no change between like cases. Against 36 measured valence offsets at insulators, HSE06 was 0.73 eV off on average (36% of their size), mostly too low. That missed our marks, but beat predicting no change between like cases. HSE06's isotropic hyperfine couplings were a median of 22% from 9 measured ones. That missed our marks, but beat predicting no change between like cases. This stack's HSE06 barrier for holes from amorphous InGaZnO₄ into amorphous SiO₂, as a mean over its interfaces, is 0.48 eV (30%) under one laboratory's measurement. A 4×4 k-mesh moved r²SCAN's formation energies of seven defects by up to 0.03 eV (about 1%) in a stack on Si that is 12 Å wide, and a Si vacancy's by 0.18 eV (about 5%) in one of 11 Å. The search for forms had one round unless the method says two, and it can miss a lower one, above all in a glass. After one round, a harder search put some charge over 0.1 eV lower in r²SCAN in 18 of 70 random defects, by 0.55 eV on average (19% of those formation energies) and up to 1.3. After two, a third round did so in 8 of 50 others, by 0.47 eV on average (23% of those formation energies) and up to 1.0. A state with fewer than two unpaired electrons had our DFT code's light search for lower electronic states, and its standard one lowered none of 180 such states. In 139 defects, VASP's r²SCAN levels on the same structures differed by 0.02 eV on average (0.8% of the first layer's HSE06 gap).", "notes": ["In charge −1 the atoms ended in different forms in HSE06 and r²SCAN, so part of their difference is one of structure.", "In HSE06's charge +1, 0, −1 and −2 the added atom has displaced one of the stack's own, which leaves O227 as the interstitial. The place given is that one's, but the near atoms are centred on the added atom.", "In HSE06's charge −1 the atoms that have moved or rebonded reach nearly or right across the cell, so that form may need its own periodic images. ", "A level within about 1 eV of an edge of amorphous InGaZnO₄ may be that of a carrier which the glass traps by itself, beside the defect.", "In charge −1 it lies 2.7 Å into the amorphous InGaZnO₄ from interface 2, amorphous InGaZnO₄ over amorphous SiO₂.", "In HSE06 1 of the starts for charge +2 gave no result."], "conventions": "Edges, levels and orbitals count from each functional's own valence edge of amorphous InGaZnO₄, where that layer comes nearest to the defect. A formation energy has the Fermi level there, and exchanges atoms with O₂ molecules. Atoms keep their numbers in the clean stack. The near atoms' places count from the defect's centre, with z across the layers. Each is at its periodic image nearest that, so a bond may cross the cell's edge. An IAO charge is an atom's charge in our DFT code's intrinsic atomic orbitals. A distortion includes any shift of whole layers against each other, which so small a cell can exaggerate.", "band_edges_eV": {"HSE06": {"amorphous InGaZnO₄": {"valence": 0.0, "conduction": 2.62}, "amorphous SiO₂": {"valence": -0.73, "conduction": 6.74}}, "HISS": {"amorphous InGaZnO₄": {"valence": 0.0, "conduction": 3.55}, "amorphous SiO₂": {"valence": -0.88, "conduction": 7.67}}, "TASK": {"amorphous InGaZnO₄": {"valence": 0.0, "conduction": 2.47}, "amorphous SiO₂": {"valence": -0.94, "conduction": 7.56}}, "r²SCAN": {"amorphous InGaZnO₄": {"valence": 0.0, "conduction": 1.51}, "amorphous SiO₂": {"valence": -0.71, "conduction": 5.66}}}, "lowest held charges as the Fermi level rises through the gap of amorphous InGaZnO₄": {"HSE06": ["+1", "0", "−2"], "HISS": ["+1", "0", "−2"], "TASK": ["+1", "0", "−2"], "r²SCAN": ["+1", "0", "−2"]}, "charge_transition_levels": [{"charges": "+1/0", "eV": {"HSE06": 1.16, "HISS": 1.64, "TASK": 0.13, "r²SCAN": 0.23}, "against amorphous InGaZnO₄": {"in the gap": ["HSE06", "HISS", "TASK", "r²SCAN"]}, "in_HSE06": {"both_charges_can_be_the_lowest": true, "note": "The two charges differ in their bonds, so the distortion and any relaxation energy include that rebonding, which may have a barrier.", "from the edges of amorphous InGaZnO₄, eV": {"over_valence": 1.16, "under_conduction": 1.47}, "from the edges of amorphous SiO₂, eV": {"over_valence": 1.89, "under_conduction": 5.58}, "at the fixed atoms of charge +1": {"vertical_level_eV": 2.92, "relaxation_energy_eV": 1.77}, "eV in a cell of twice the area": 1.16}}, {"charges": "0/−1", "eV": {"HSE06": 2.34, "HISS": 2.79, "TASK": 1.36, "r²SCAN": 1.57}, "against amorphous InGaZnO₄": {"in the gap": ["HSE06", "HISS", "TASK"], "over the conduction edge": ["r²SCAN"]}, "in_HSE06": {"both_charges_can_be_the_lowest": false, "mass_weighted_distortion_angstrom_root_u": 21.8, "note": "The two charges differ in their bonds, so the distortion and any relaxation energy include that rebonding, which may have a barrier.", "from the edges of amorphous InGaZnO₄, eV": {"over_valence": 2.34, "under_conduction": 0.28}, "from the edges of amorphous SiO₂, eV": {"over_valence": 3.08, "under_conduction": 4.4}}}, {"charges": "0/−2", "eV": {"HSE06": 2.05, "HISS": 2.55, "TASK": 0.97, "r²SCAN": 1.13}, "against amorphous InGaZnO₄": {"in the gap": ["HSE06", "HISS", "TASK", "r²SCAN"]}, "in_HSE06": {"both_charges_can_be_the_lowest": true, "mass_weighted_distortion_angstrom_root_u": 17.4, "note": "The two charges differ in their bonds, so the distortion and any relaxation energy include that rebonding, which may have a barrier.", "from the edges of amorphous InGaZnO₄, eV": {"over_valence": 2.05, "under_conduction": 0.57}, "from the edges of amorphous SiO₂, eV": {"over_valence": 2.79, "under_conduction": 4.69}, "eV in a cell of twice the area": 2.03}}, {"charges": "−1/−2", "eV": {"HSE06": 1.76, "HISS": 2.32, "TASK": 0.57, "r²SCAN": 0.7}, "against amorphous InGaZnO₄": {"in the gap": ["HSE06", "HISS", "TASK", "r²SCAN"]}, "in_HSE06": {"both_charges_can_be_the_lowest": false, "mass_weighted_distortion_angstrom_root_u": 14.4, "note": "The two charges differ in their bonds, so the distortion and any relaxation energy include that rebonding, which may have a barrier.", "note_on_the_distortion": "Its largest move is O127's, about 9 Å from the defect, and may be a rearrangement of the stack's own. The atoms within 5 Å of the defect give 6.6 Å√u.", "from the edges of amorphous InGaZnO₄, eV": {"over_valence": 1.76, "under_conduction": 0.86}, "from the edges of amorphous SiO₂, eV": {"over_valence": 2.49, "under_conduction": 4.98}, "at the fixed atoms of charge −1": {"vertical_level_eV": 3.6, "relaxation_energy_eV": 1.84}}}], "U = E(q+1) + E(q−1) − 2E(q), in eV, by q": {"0": {"HSE06": 1.19, "HISS": 1.14, "TASK": 1.23, "r²SCAN": 1.34}, "−1": {"HSE06": -0.58, "HISS": -0.47, "TASK": -0.79, "r²SCAN": -0.87}}, "charge_states": [{"charge": "+1", "formation_energy_eV": {"HSE06": -0.65, "HISS": -1.12, "r²SCAN": 0.05}, "in_HSE06": {"net_spin_moment_mu_B": 1, "atoms": [{"atom": "O246", "bonds_angstrom": {"Zn53": 1.955, "In22": 2.105, "In35": 2.125}, "bond_angles_degrees": [100.4, 103.9, 142.8], "iao_charge": -0.99}, {"atom": "O227", "bonds_angstrom": {"O73": 1.3}, "iao_charge": -0.13, "iao_charge_in_the_clean_stack": -1.0}, {"atom": "O73", "bonds_angstrom": {"O227": 1.3, "Ga2": 2.024, "In25": 2.355}, "bond_angles_degrees": [112.9, 114.7, 132.5], "iao_charge": -0.21, "iao_charge_in_the_clean_stack": -0.91}, {"atom": "In22", "bonds_angstrom": {"O206": 2.045, "O246": 2.105, "O209": 2.124, "O81": 2.293, "O83": 2.329}, "iao_charge": 1.25, "iao_charge_in_the_clean_stack": 1.26}, {"atom": "In35", "bonds_angstrom": {"O188": 2.103, "O246": 2.125, "O209": 2.177, "O94": 2.214, "O225": 2.22}, "iao_charge": 1.19, "iao_charge_in_the_clean_stack": 1.19}, {"atom": "Zn53", "bonds_angstrom": {"O246": 1.955, "O135": 2.008, "O92": 2.114, "O139": 2.24}, "bond_angles_degrees": [84.9, 90.4, 91.6, 102.2, 107.6, 162.2], "iao_charge": 1.52, "iao_charge_in_the_clean_stack": 1.53}, {"atom": "Zn59", "bonds_angstrom": {"O71": 1.96, "O119": 1.983, "O86": 2.127, "O131": 2.17}, "bond_angles_degrees": [77.5, 107.9, 108.8, 114.8, 121.4, 122.0], "iao_charge": 1.53, "iao_charge_in_the_clean_stack": 1.53}, {"atom": "O109", "bonds_angstrom": {"Ga3": 1.882, "In25": 2.12, "In38": 2.198}, "bond_angles_degrees": [93.3, 121.4, 140.6], "iao_charge": -0.84, "iao_charge_in_the_clean_stack": -0.9}], "new_bonds_angstrom": {"In22–O246": 2.1, "In35–O246": 2.13, "Zn53–O92": 2.11, "Zn53–O139": 2.24, "Zn53–O246": 1.96, "Zn59–O131": 2.17, "O73–O227": 1.3}, "broken_bonds_angstrom": {"In22–O227": 4.18, "In35–O227": 2.59, "Zn53–O73": 3.26, "Zn53–O227": 3.22, "Zn59–O109": 2.75}, "largest_move_of_a_host_atom_angstrom": {"within 5 Å": 2.75, "beyond": 0.44}, "hirshfeld_spins": {"O227": 0.58, "O73": 0.35}, "hyperfine_couplings_MHz": [{"atom": "O227", "isotope": "O-17", "isotropic": -54.9, "principal_values": [-270.4, 51.0, 54.8]}, {"atom": "O73", "isotope": "O-17", "isotropic": -40.2, "principal_values": [-170.0, 22.1, 27.4]}, {"atom": "Ga2", "isotope": "Ga-69", "isotropic": -28.4, "principal_values": [-30.4, -29.4, -25.4]}, {"atom": "Ga14", "isotope": "Ga-69", "isotropic": -16.2, "principal_values": [-17.8, -17.3, -13.5]}], "localised_orbitals": [{"eV": -0.44, "spin": "up", "filling": 1.0, "share_on_the_near_atoms": 0.59, "largest_shares": {"O246": 0.35, "O68": 0.06}}, {"eV": -0.41, "spin": "down", "filling": 1.0, "share_on_the_near_atoms": 0.69, "largest_shares": {"O246": 0.43}}, {"eV": 2.26, "spin": "down", "filling": 0.0, "share_on_the_near_atoms": 0.93, "largest_shares": {"O227": 0.55, "O73": 0.33}}], "included_correction_for_periodic_images_eV": 0.06, "near_atoms_angstrom": {"O246": [0.05, 0.2, 0.2], "Zn53": [1.25, -1.31, 0.48], "In22": [1.17, 1.52, -1.01], "In35": [-1.19, 1.59, 1.23], "O68": [-0.8, -2.28, 0.87], "O198": [-1.66, 0.53, -2.02], "In31": [-1.58, -1.95, -1.11], "O92": [2.52, -0.61, -1.05], "O209": [-0.07, 2.95, -0.04], "O227": [0.39, 0.53, 2.98], "O81": [2.63, 1.61, 0.76], "O124": [0.37, -2.67, -1.75], "O217": [-3.13, -0.73, -0.37], "O135": [2.57, -0.79, 1.9], "Ga2": [-1.35, -1.62, 2.53], "O225": [-2.32, 0.04, 2.36], "Si141": [-3.05, 0.64, -1.23], "O206": [0.49, 1.55, -2.94], "O94": [-2.94, 1.82, -0.11], "O73": [0.16, -0.65, 3.48], "O139": [2.02, -3.39, 0.82], "O188": [-0.9, 3.26, 2.48], "O83": [2.68, 3.22, -1.51], "In25": [1.58, -1.26, 5.25], "O109": [-0.25, -2.16, 5.86], "Ga3": [-2.04, -1.72, 6.21], "In38": [-0.73, -4.24, 5.32], "O119": [2.28, -1.48, 7.25], "O71": [1.08, -4.45, 6.39], "Zn59": [1.4, -3.16, 7.83], "O86": [-0.31, -3.16, 9.1], "O131": [2.23, -3.77, 9.74]}}, "change of HSE06's formation energy in a cell of twice the area, eV": 0.03, "higher_forms_without_the_electronic_search": {"r²SCAN": [{"eV_higher": 0.31, "net_spin_moment_mu_B": 1, "new_bonds_angstrom": {"Ga14–O227": 2.19, "In22–O246": 2.32, "In35–O69": 2.38, "Zn53–O92": 2.11, "Zn53–O139": 2.07, "Zn53–O246": 2.12, "O227–O246": 1.39}, "broken_bonds_angstrom": {"In22–O227": 3.05, "In37–O139": 2.86, "Zn53–O73": 3.47, "Zn53–O227": 2.89}}, {"eV_higher": 0.38, "net_spin_moment_mu_B": 1, "new_bonds_angstrom": {"In22–O246": 2.22, "In35–O69": 2.29, "Zn53–O92": 2.04, "Zn53–O139": 1.99, "Zn53–O246": 2.06, "O227–O246": 1.33}, "broken_bonds_angstrom": {"In22–O92": 2.78, "In22–O227": 2.99, "In37–O139": 2.91, "Zn53–O68": 2.37, "Zn53–O73": 3.73, "Zn53–O227": 2.71}}, {"eV_higher": 1.66, "net_spin_moment_mu_B": 1, "new_bonds_angstrom": {"Zn53–O246": 2.25, "O92–O246": 1.36}, "broken_bonds_angstrom": {"In22–O92": 2.81}}]}}, {"charge": "0", "formation_energy_eV": {"HSE06": 0.51, "HISS": 0.52, "r²SCAN": 0.28}, "in_HSE06": {"net_spin_moment_mu_B": 0, "atoms": [{"atom": "O246", "bonds_angstrom": {"Zn53": 1.969, "In22": 2.141, "In35": 2.201}, "bond_angles_degrees": [96.3, 102.0, 129.5], "iao_charge": -0.97}, {"atom": "In22", "bonds_angstrom": {"O206": 2.053, "O209": 2.129, "O246": 2.141, "O81": 2.257, "O83": 2.364, "O92": 2.462}, "iao_charge": 1.25, "iao_charge_in_the_clean_stack": 1.26}, {"atom": "O227", "bonds_angstrom": {"O73": 1.444, "Ga14": 2.029, "In35": 2.375}, "bond_angles_degrees": [111.6, 117.3, 117.4], "iao_charge": -0.43, "iao_charge_in_the_clean_stack": -1.0}, {"atom": "Zn53", "bonds_angstrom": {"O246": 1.969, "O135": 1.981, "O92": 2.134, "O139": 2.2}, "bond_angles_degrees": [86.5, 88.4, 89.8, 104.7, 115.5, 154.8], "iao_charge": 1.52, "iao_charge_in_the_clean_stack": 1.53}, {"atom": "O73", "bonds_angstrom": {"O227": 1.444, "Ga2": 1.92, "In25": 2.209}, "bond_angles_degrees": [112.7, 114.7, 131.8], "iao_charge": -0.41, "iao_charge_in_the_clean_stack": -0.91}], "new_bonds_angstrom": {"Ga14–O227": 2.03, "In22–O246": 2.14, "In35–O246": 2.2, "Zn53–O92": 2.13, "Zn53–O139": 2.2, "Zn53–O246": 1.97, "O73–O227": 1.44}, "broken_bonds_angstrom": {"In22–O227": 4.1, "Zn53–O73": 3.18, "Zn53–O227": 3.24}, "largest_move_of_a_host_atom_angstrom": {"within 5 Å": 2.69, "beyond": 0.29}, "localised_orbitals": [{"eV": 0.14, "spin": "both", "filling": 1.0, "share_on_the_near_atoms": 0.52, "largest_shares": {"O227": 0.35, "O73": 0.21, "O246": 0.07}}], "included_correction_for_periodic_images_eV": 0.0, "near_atoms_angstrom": {"O246": [0.0, 0.0, 0.0], "Zn53": [1.32, -1.38, 0.48], "In22": [1.2, 1.42, -1.06], "In35": [-1.02, 1.46, 1.29], "In31": [-1.43, -1.82, -1.03], "O68": [-0.78, -2.36, 0.93], "O198": [-1.66, 0.63, -2.05], "O209": [0.0, 2.85, -0.04], "O92": [2.59, -0.62, -1.06], "O227": [0.49, 0.61, 2.9], "O81": [2.56, 1.58, 0.74], "O217": [-3.07, -0.69, -0.36], "O124": [0.45, -2.68, -1.73], "O225": [-2.27, 0.02, 2.38], "Si141": [-3.0, 0.72, -1.18], "Ga2": [-1.25, -1.62, 2.6], "O135": [2.66, -0.85, 1.84], "O206": [0.53, 1.52, -2.99], "O73": [0.25, -0.73, 3.4], "Ga14": [2.47, 0.94, 2.59], "O139": [2.01, -3.44, 0.8], "O83": [2.71, 3.18, -1.53], "In25": [1.48, -1.21, 5.17]}}, "change of HSE06's formation energy in a cell of twice the area, eV": 0.04, "higher_forms_without_the_electronic_search": {"r²SCAN": [{"eV_higher": 0.34, "net_spin_moment_mu_B": 0, "new_bonds_angstrom": {"Ga2–O227": 1.99, "In22–O246": 2.18, "In35–O69": 2.36, "Zn53–O92": 2.01, "Zn53–O139": 2.03, "Zn53–O246": 2.02, "O227–O246": 1.48}, "broken_bonds_angstrom": {"Ga2–O84": 2.7, "Ga2–O231": 2.91, "In22–O92": 2.71, "In22–O227": 2.85, "In37–O139": 2.85, "Zn53–O68": 2.53, "Zn53–O73": 3.99, "Zn53–O227": 2.69}}, {"eV_higher": 0.4, "net_spin_moment_mu_B": 0, "new_bonds_angstrom": {"Ga2–O227": 1.95, "In22–O246": 2.18, "In26–O73": 2.32, "In35–O69": 2.36, "Zn53–O92": 2.0, "Zn53–O139": 1.99, "Zn53–O246": 2.0, "O227–O246": 1.48}, "broken_bonds_angstrom": {"Ga2–O84": 3.05, "Ga2–O231": 2.97, "In22–O92": 2.67, "In22–O227": 2.9, "In37–O139": 2.89, "Zn53–O68": 2.69, "Zn53–O73": 3.31, "Zn53–O227": 2.74}}, {"eV_higher": 0.67, "net_spin_moment_mu_B": 0, "new_bonds_angstrom": {"Ga2–O246": 1.94, "Ga14–O227": 1.98, "In22–O246": 2.25, "In35–O246": 2.29, "Zn53–O92": 2.0, "Zn53–O139": 2.08, "Zn53–O246": 2.16, "O73–O227": 1.49}, "broken_bonds_angstrom": {"Ga2–O84": 2.88, "Ga2–O231": 3.03, "In22–O227": 4.17, "In35–O227": 2.87, "In37–O139": 2.83, "Zn53–O68": 2.37, "Zn53–O73": 3.38, "Zn53–O227": 3.68}}, {"eV_higher": 1.06, "net_spin_moment_mu_B": 0, "new_bonds_angstrom": {"Ga2–O227": 1.94, "Ga14–O73": 2.07, "Ga14–O227": 1.96, "In21–O129": 2.23, "In22–O246": 2.17, "In35–O69": 2.29, "Zn50–O129": 2.08, "Zn53–O139": 2.03, "Zn53–O246": 1.98, "O92–O246": 1.47}, "broken_bonds_angstrom": {"Ga2–O84": 3.0, "Ga2–O231": 2.91, "Ga14–O129": 3.74, "Ga14–O239": 2.57, "Ga16–O129": 2.69, "In22–O92": 2.91, "In22–O227": 2.55, "In37–O139": 2.76, "Zn45–O63": 2.79, "Zn53–O73": 3.32, "Zn53–O227": 2.72}}, {"eV_higher": 1.21, "net_spin_moment_mu_B": 0, "new_bonds_angstrom": {"In22–O246": 2.1, "O92–O246": 1.5}, "broken_bonds_angstrom": {"In22–O92": 3.08}}, {"eV_higher": 1.56, "net_spin_moment_mu_B": 0, "new_bonds_angstrom": {"In31–O246": 2.11, "Zn53–O246": 2.13, "O124–O246": 1.47}, "broken_bonds_angstrom": {"In31–O124": 2.82, "Zn53–O73": 3.28}}]}}, {"charge": "−1", "formation_energy_eV": {"HSE06": 2.85, "HISS": 3.31, "r²SCAN": 1.85}, "in_HSE06": {"net_spin_moment_mu_B": 1, "atoms": [{"atom": "O246", "bonds_angstrom": {"Zn53": 1.968, "In22": 2.144, "In31": 2.324}, "bond_angles_degrees": [97.9, 111.9, 143.8], "iao_charge": -0.71}, {"atom": "O227", "bonds_angstrom": {"Ga2": 1.851, "In35": 2.142}, "bond_angles_degrees": [96.8], "iao_charge": -0.68, "iao_charge_in_the_clean_stack": -1.0}, {"atom": "Ga2", "bonds_angstrom": {"O73": 1.837, "O68": 1.85, "O227": 1.851, "O225": 1.931}, "bond_angles_degrees": [92.7, 104.1, 105.4, 107.1, 112.8, 128.7], "iao_charge": 1.06, "iao_charge_in_the_clean_stack": 1.02}, {"atom": "O84", "bonds_angstrom": {"In26": 2.0, "In38": 2.131, "In39": 2.174}, "bond_angles_degrees": [108.5, 111.5, 128.1], "iao_charge": -0.84, "iao_charge_in_the_clean_stack": -0.79}, {"atom": "O231", "bonds_angstrom": {"Ga10": 1.866, "In21": 2.038, "In39": 2.129}, "bond_angles_degrees": [104.3, 123.4, 131.0], "iao_charge": -0.84, "iao_charge_in_the_clean_stack": -0.78}, {"atom": "Ga3", "bonds_angstrom": {"O109": 1.896, "O133": 1.902, "O73": 1.933, "O80": 1.941, "O65": 1.961}, "iao_charge": 1.06, "iao_charge_in_the_clean_stack": 1.03}, {"atom": "O127", "bonds_angstrom": {"Ga19": 1.824, "Ga12": 1.921, "Zn55": 2.01}, "bond_angles_degrees": [109.2, 110.5, 130.1], "iao_charge": -0.93, "iao_charge_in_the_clean_stack": -0.79}, {"atom": "Ga14", "bonds_angstrom": {"O187": 1.858, "O135": 1.875, "O81": 1.913, "O129": 1.964}, "bond_angles_degrees": [84.8, 97.0, 101.5, 101.7, 109.5, 145.0], "iao_charge": 1.02, "iao_charge_in_the_clean_stack": 1.03}], "new_bonds_angstrom": {"Ga2–O227": 1.85, "Ga3–O73": 1.93, "Ga18–O179": 2.06, "In22–O246": 2.14, "In27–O63": 2.28, "In31–O246": 2.32, "In35–O69": 2.41, "Zn47–O69": 2.28, "Zn50–O129": 2.15, "Zn53–O92": 1.99, "Zn53–O139": 2.13, "Zn53–O246": 1.97, "Zn55–O127": 2.01}, "broken_bonds_angstrom": {"Ga2–O84": 3.1, "Ga2–O231": 3.11, "Ga3–O127": 2.97, "Ga14–O239": 2.47, "Ga16–O129": 2.62, "In22–O92": 2.98, "In22–O227": 3.04, "Zn45–O63": 2.92, "Zn50–O135": 2.75, "Zn51–O69": 2.51, "Zn53–O68": 2.55, "Zn53–O73": 4.28, "Zn53–O227": 2.82, "Zn55–O179": 3.51}, "largest_move_of_a_host_atom_angstrom": {"within 5 Å": 1.44, "beyond": 0.95}, "hirshfeld_spins": {"O246": 0.58, "O227": 0.38}, "hyperfine_couplings_MHz": [{"atom": "O246", "isotope": "O-17", "isotropic": -80.8, "principal_values": [-275.7, 15.7, 17.6]}, {"atom": "O227", "isotope": "O-17", "isotropic": -75.3, "principal_values": [-206.2, -10.5, -9.3]}, {"atom": "Ga2", "isotope": "Ga-69", "isotropic": -50.4, "principal_values": [-52.4, -50.7, -48.0]}, {"atom": "In31", "isotope": "In-115", "isotropic": -39.1, "principal_values": [-40.2, -39.5, -37.7]}], "localised_orbitals": [{"eV": 3.2, "spin": "down", "filling": 0.0, "share_on_the_near_atoms": 0.93, "largest_shares": {"O246": 0.51, "O227": 0.34}}], "included_correction_for_periodic_images_eV": 0.05, "near_atoms_angstrom": {"O246": [0.2, -0.25, -0.42], "O227": [0.15, 0.61, 1.67], "Zn53": [1.55, -1.46, 0.36], "In22": [1.07, 1.61, -1.04], "In31": [-1.4, -1.85, -0.95], "O68": [-0.78, -2.17, 1.13], "Ga2": [-0.81, -0.81, 2.38], "O198": [-1.65, 0.85, -2.04], "In35": [-1.53, 1.9, 1.36], "O209": [-0.2, 2.94, -0.04], "O81": [2.52, 1.58, 0.52], "O217": [-2.99, -0.61, -0.34], "O92": [2.87, -0.75, -0.94], "O124": [0.45, -2.74, -1.7], "O135": [2.42, -0.93, 2.04], "Si141": [-3.03, 0.75, -1.23], "O225": [-2.46, 0.18, 2.38], "Ga14": [2.51, 0.93, 2.32], "O73": [-0.33, -0.88, 4.16], "In21": [-3.97, -1.01, 1.48], "O187": [2.08, 2.32, 3.48], "In39": [-1.83, -3.98, 1.75], "O231": [-3.32, -2.65, 2.5], "In26": [1.41, -3.96, 2.75], "O84": [-0.46, -3.71, 3.42], "O129": [4.46, 1.1, 2.2], "Ga3": [-1.57, -1.57, 5.47], "O133": [-3.24, -0.81, 4.99], "Ga10": [-4.01, -2.43, 4.22], "O109": [-0.04, -2.44, 6.18], "O65": [-2.57, -3.24, 5.26], "In38": [-0.67, -4.41, 5.42], "O80": [-1.51, -0.33, 6.96], "Zn55": [-3.91, -0.54, 6.92], "Ga12": [-1.29, -1.4, 8.56], "O127": [-3.04, -1.98, 8.02], "Ga19": [-4.3, -2.94, 8.93]}}}, {"charge": "−2", "formation_energy_eV": {"HSE06": 4.61, "HISS": 5.63, "r²SCAN": 2.54}, "in_HSE06": {"net_spin_moment_mu_B": 0, "atoms": [{"atom": "O246", "bonds_angstrom": {"Zn53": 1.946, "In22": 2.082, "In31": 2.137}, "bond_angles_degrees": [96.7, 105.8, 146.0], "iao_charge": -0.99}, {"atom": "Ga2", "bonds_angstrom": {"O73": 1.829, "O227": 1.852, "O68": 1.861, "O225": 1.914}, "bond_angles_degrees": [93.0, 96.8, 106.8, 108.6, 115.9, 129.5], "iao_charge": 1.05, "iao_charge_in_the_clean_stack": 1.02}, {"atom": "O84", "bonds_angstrom": {"In26": 2.006, "In38": 2.126, "In39": 2.177}, "bond_angles_degrees": [107.1, 111.5, 131.3], "iao_charge": -0.83, "iao_charge_in_the_clean_stack": -0.79}, {"atom": "O231", "bonds_angstrom": {"Ga10": 1.891, "In21": 2.056, "In39": 2.126}, "bond_angles_degrees": [102.5, 121.7, 133.7], "iao_charge": -0.84, "iao_charge_in_the_clean_stack": -0.78}, {"atom": "Ga3", "bonds_angstrom": {"O133": 1.904, "O109": 1.915, "O73": 1.922, "O65": 1.923, "O80": 1.928}, "iao_charge": 1.07, "iao_charge_in_the_clean_stack": 1.03}, {"atom": "O127", "bonds_angstrom": {"Ga19": 1.837, "Ga12": 1.894, "Ga5": 2.099}, "bond_angles_degrees": [102.0, 111.4, 135.9], "iao_charge": -0.8, "iao_charge_in_the_clean_stack": -0.79}, {"atom": "In22", "bonds_angstrom": {"O206": 2.074, "O246": 2.082, "O209": 2.135, "O81": 2.236, "O83": 2.401}, "iao_charge": 1.25, "iao_charge_in_the_clean_stack": 1.26}, {"atom": "O92", "bonds_angstrom": {"Si146": 1.597, "Zn50": 2.022, "Zn53": 2.06}, "bond_angles_degrees": [95.0, 115.9, 132.9], "iao_charge": -1.11, "iao_charge_in_the_clean_stack": -1.03}], "new_bonds_angstrom": {"Ga2–O227": 1.85, "Ga3–O73": 1.92, "Ga5–O127": 2.1, "Ga14–O227": 1.92, "In22–O246": 2.08, "In27–O63": 2.33, "In31–O246": 2.14, "Zn53–O92": 2.06, "Zn53–O139": 2.23, "Zn53–O246": 1.95}, "broken_bonds_angstrom": {"Ga2–O84": 3.04, "Ga2–O231": 3.19, "Ga3–O127": 3.19, "In22–O92": 2.68, "In22–O227": 3.5, "Zn45–O63": 2.85, "Zn53–O68": 2.4, "Zn53–O73": 4.38, "Zn53–O227": 2.98}, "largest_move_of_a_host_atom_angstrom": {"within 5 Å": 1.98, "beyond": 0.77}, "localised_orbitals": [{"eV": 0.68, "spin": "both", "filling": 1.0, "share_on_the_near_atoms": 0.79, "largest_shares": {"O246": 0.44, "O227": 0.19}}], "included_correction_for_periodic_images_eV": 0.27, "near_atoms_angstrom": {"O246": [0.08, -0.22, -0.45], "Zn53": [1.41, -1.41, 0.34], "In22": [1.14, 1.46, -1.1], "O227": [0.31, 0.64, 2.2], "In31": [-1.33, -1.73, -0.97], "In35": [-1.25, 1.77, 1.3], "O68": [-0.71, -2.16, 1.18], "Ga2": [-0.75, -0.84, 2.5], "O198": [-1.68, 0.95, -2.07], "O209": [-0.04, 2.9, -0.06], "O92": [2.75, -0.68, -1.04], "O81": [2.56, 1.55, 0.63], "O217": [-2.99, -0.55, -0.37], "O135": [2.54, -0.92, 1.87], "O124": [0.47, -2.75, -1.74], "O225": [-2.37, 0.16, 2.31], "Si141": [-3.01, 0.86, -1.18], "O206": [0.53, 1.66, -3.07], "Zn50": [4.0, 0.12, 0.33], "In21": [-3.95, -1.01, 1.45], "Si146": [3.45, -1.33, -2.33], "O73": [-0.43, -0.98, 4.3], "O83": [2.73, 3.18, -1.6], "In39": [-1.85, -3.99, 1.71], "O231": [-3.35, -2.69, 2.47], "In26": [1.35, -3.91, 2.74], "O84": [-0.53, -3.74, 3.42], "O133": [-3.27, -0.77, 4.94], "Ga3": [-1.69, -1.6, 5.6], "Ga10": [-4.07, -2.4, 4.2], "O65": [-2.67, -3.23, 5.28], "O109": [-0.14, -2.46, 6.33], "In38": [-0.69, -4.4, 5.43], "O80": [-1.68, -0.41, 7.12], "Ga12": [-1.15, -1.52, 8.62], "O127": [-2.5, -2.84, 8.43], "Ga5": [-1.41, -4.61, 8.72], "Ga19": [-4.24, -3.03, 8.96]}}, "change of HSE06's formation energy in a cell of twice the area, eV": 0.0, "higher_forms_without_the_electronic_search": {"r²SCAN": [{"eV_higher": 2.85, "net_spin_moment_mu_B": 0, "new_bonds_angstrom": {"In31–O246": 2.04, "Zn43–O246": 1.93, "Zn53–O246": 1.86}, "broken_bonds_angstrom": {"In31–O68": 2.75, "Zn53–O73": 3.49}}]}}], "charges_tried_and_not_held": {"r²SCAN": {"+2": "a hole lay in the stack's own filled states, wholly or in part"}}, "agreement_of_the_functionals": {"formation_energies_of_one_sign": "3 of 4"}, "run_times": ["r²SCAN relaxation in our DFT code, 30 runs (245 to 246 atoms): 64 to 1,212 s each on 16 vCPUs (AMD EPYC, AMD EPYC 9755, Intel Xeon, Intel Xeon 6975P-C).", "search of the defect's forms with the learned potential PET-MAD, 2 runs (246 atoms): 397 to 483 s each on 16 vCPUs (AMD EPYC).", "r²SCAN single point with a search for lower states in our DFT code, 6 runs (245 to 246 atoms): 119 to 353 s each on 16 vCPUs (AMD EPYC, Intel Xeon, Intel Xeon 6975P-C).", "r²SCAN rough single points on the proposed forms in our DFT code, 6 runs (246 atoms): 117 to 334 s each on 16 vCPUs (AMD EPYC, Intel Xeon).", "relaxations with a learned potential, and not DFT, 7 runs (246 atoms): 9 to 21 s each on one shared H100.", "HSE06 relaxation in our DFT code, 3 runs (245 to 246 atoms): 499 to 1,162 s each on 16 vCPUs (AMD EPYC, Intel Xeon).", "HSE06 single point with a search for lower states in our DFT code (245 atoms): 36 s on one H200.", "HSE06 relaxation in our DFT code, 3 runs (246 atoms): 798 to 7,150 s each on 32 vCPUs (AMD EPYC, Intel Xeon).", "HSE06 single point with a search for lower states in our DFT code, 6 runs (246 atoms): 39 to 47 s each on one H100.", "HISS single point with a search for lower states in our DFT code, 4 runs (246 atoms): 52 to 67 s each on one H100.", "HISS single point with a search for lower states in our DFT code (245 atoms): 61 s on one H200.", "TASK single point with a search for lower states in our DFT code, 4 runs (246 atoms): 12 to 17 s each on one H100.", "TASK single point with a search for lower states in our DFT code (245 atoms): 170 s on 16 vCPUs (AMD EPYC).", "r²SCAN relaxation in our DFT code (245 atoms): 17 s on one H100.", "HSE06 relaxation in our DFT code (490 atoms): 28 s on one H200.", "HSE06 relaxation in our DFT code, 4 runs (491 atoms): 43 to 163 s each on one H100."]}